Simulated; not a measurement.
{"formula": "SrNi2(AsO4)2", "space_group": "R-3", "property": "band gap and magnetic moments under pressure", "method": {"name": "r²SCAN+U (U = 2.4 eV on Ni), from cells of slightly less and more volume with the shape and atoms relaxed, at 0 K", "program": "dft", "known_error": "In our tests of r²SCAN on nine mostly stiff crystals without moments, the gap's dE/d ln V was on average 1.0 eV from the measured one and its dE/dP 7 meV per GPa, though a soft crystal's error per GPa can be many times that, and those tests say nothing of a magnet's slopes."}, "notes": ["The remaining notes are on the crystal's structure and ground state.", "In our tests on oxides of divalent Mn or Ni, the gap in r²SCAN with a U was mostly too narrow, by up to 1.8 eV.", "r²SCAN+U can choose the wrong magnetic order, or give one to a crystal that really has none."], "values": {"gap_slope_with_pressure_meV_per_GPa": 24.1, "gap_slope_with_log_volume_eV": -1.45, "least_direct_gap_slope_with_log_volume_eV": -1.45, "log_moment_slope_with_log_volume": 0.0, "hydrostatic_bulk_modulus_GPa": 60.2}, "structure": {"cell": {"a": 4.938, "c": 22.306}, "sites": [["Sr", "3a", 0, 0, 0], ["Ni", "6c", 0, 0, 0.17], ["As", "6c", 0, 0, 0.4216], ["O", "6c", 0, 0, 0.3474], ["O", "18f", 0.0113, 0.3308, 0.1123]], "relaxed_in": "r²SCAN+U (U = 2.4 eV on Ni)", "starting_structure": "a calculated one from the Open Quantum Materials Database"}, "ground_state": {"method": "r²SCAN+U", "program": "dft", "energy_above_hull_meV_per_atom": 5, "band_gap_eV": 3.71, "magnetic_order": "antiferromagnetic"}, "notes_on_the_results": {"notes": ["With 2% less and more volume (steps of 0.02 in ln V), and the shape and atoms relaxed, in the same magnetic order, the pressure changes by +1.31 and −1.10 GPa, which is a bulk modulus of 60.2 GPa. Each 1% of volume changes a by 0.09% and c by 0.82%.", "The r²SCAN+U gap changes by +30 meV when squeezed and by −28 meV when stretched, so dE/d ln V is −1.45 eV and dE/dP is 24.1 meV per GPa.", "The gap stays direct, so the least direct gap has nearly the same slope.", "The integral of the spin density's size, which is 0.31 μB per atom, changes by −0.01% when squeezed and by +0.01% when stretched, so d ln m/d ln V is 0.00."]}, "run_times": {"this_property": ["r²SCAN+U relaxation in a fixed cell, 9 runs (26 atoms, 128 k-points, spin-polarised): from 94 s (3 steps) to 8.6 min (6 steps) on 16 vCPUs, summing to 41 min.", "r²SCAN+U single point with band energies, 3 runs (26 atoms, 128 k-points, bands at 82 k-points, spin-polarised): 83 s to 1.9 min each on 16 vCPUs (Intel Xeon), summing to 4.8 min.", "Together these used 12 vCPU-hours."]}}